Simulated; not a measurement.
{"formula": "KInW2O8", "space_group": "P-3m1", "property": "large polarons", "method": {"name": "r²SCAN, by Fröhlich's model and Feynman's solution of it, from the band masses, the Born charges and the vibrations at Γ", "program": "dft", "known_error": "In our tests on six simple semiconductors and halides, the electrons' coupling lay within 20% of the value that follows from measurements in five (listed by Devreese, arXiv:cond-mat/0004497) and was half of it in CuCl (whose measured phonon we took from memory), and holes, edges of d or f bands and compounds of Pb, Bi or Po weren't tested."}, "notes": ["Spin–orbit coupling is left out. Where an edge is made of the levels of In or W, other than s levels, it can change that carrier's mass severalfold, and the other values change with the mass.", "Masses are in electron masses, at the polar phonons' energy from each band edge, and α is the Fröhlich coupling. The model leaves out short-range forces, which can trap a carrier whatever its α.", "Here k is in the reciprocal vectors of the cell that is given.", "The remaining notes are on the crystal's structure and ground state.", "A real form can lie above another if it is made at high pressure or temperature. DFT can also misrank two forms, as r²SCAN puts rutile above anatase, and hcp Co above bcc.", "In a wide-gap oxide of Ti, V, Nb, Ta, Mo or W, the gap in r²SCAN is typically 0 to 15% below the measured edge of absorption, by our tests."], "caution": "The crystal's structure or ground state is in some doubt; see the notes after the results.", "structure": {"cell": {"a": 5.853, "c": 7.198}, "sites": [["K", "1a", 0, 0, 0], ["In", "1b", 0, 0, 0.5], ["W", "2d", "1/3", "2/3", 0.2409], ["O", "2d", "1/3", "2/3", 0.9996], ["O", "6i", 0.1659, 0.8341, 0.3187]], "relaxed_in": "r²SCAN", "starting_structure": "a measured one from the Crystallography Open Database"}, "values": {"electron_frohlich_coupling": 6.6, "electron_polaron_binding_meV": null, "electron_polaron_mass_m_e": null, "hole_frohlich_coupling": 6.86, "hole_polaron_binding_meV": null, "hole_polaron_mass_m_e": null, "mean_longitudinal_polar_phonon_meV": 43}, "ground_state": {"method": "r²SCAN", "program": "dft", "energy_above_hull_meV_per_atom": 34, "magnetic_order": "none"}, "notes_on_the_results": {"notes": ["ε∞ is 2.82 and ε₀ is 6.17, and 1/ε∞ − 1/ε₀, as a mean over directions, is 0.190. The longitudinal polar modes that screen most lie between 17 and 120 meV. One mean stands for them only roughly.", "Electrons, at a point near k = (0.39, 0, 0.39): the conductivity mass is 3.1, and α uses ⟨√m⟩² = 3.2. Summed over the polar modes, α is 6.60, and with a mean phonon of 43 meV the length √(ħ/2mω) is 5.3 Å. The polaron is bound by 325 meV, and its mass is 41. The polaron's binding and mass count as no value, since so strongly coupled a carrier may well trap itself and hop, which a large polaron's model doesn't describe. At 0.37 Å⁻¹ from this edge the band is still within 0.04 eV of it, where even the heaviest fitted mass would put it 0.12 eV away. So the band is flatter along that way than the model takes it to be, or has another valley there, and these carriers' values are rough. Another valley at Γ, 0.15 eV further from the gap, is left out.", "Holes, at M: the conductivity mass is 2.9, and α uses ⟨√m⟩² = 3.4. Summed over the polar modes, α is 6.86, and with a mean phonon of 43 meV the length √(ħ/2mω) is 5.1 Å. The polaron is bound by 340 meV, and its mass is 110. With the band's anisotropy, the coupling is taken to add to the polaron's mass as α = 8.26 would in a round band. By direction and band, the masses run from about 1.7 to 13 or more, so one mass stands for them only roughly. The polaron's binding and mass count as no value, since so strongly coupled a carrier may well trap itself and hop, which a large polaron's model doesn't describe.", "The remaining notes are on the crystal's structure and ground state.", "The crystal's relaxation began in space group P-3c1 with 24 atoms in the primitive cell, and ended within 0.03 Å of the higher symmetry of space group P-3m1.", "The crystal lies 34 meV per atom above another structure of this formula, one built by analogy in space group C2/c."]}, "run_times": {"this_property": ["r²SCAN DFPT Γ-point phonons, permittivity and Born charges with their ground state (12 atoms, 4×4×4 k-mesh, further k-points of its own for the field's response): 23 s on 16 vCPUs (AMD EPYC).", "r²SCAN single point with band energies, 2 runs (12 atoms, 4×4×4 k-mesh): 7 s (bands at 197 k-points) and 7 s (bands at 98 k-points) on 16 vCPUs (AMD EPYC).", "r²SCAN single point with band energies, 4 runs (12 atoms, 4×4×4 k-mesh): from 6 s to 9 s (both of those: bands at 3 k-points) on 4 vCPUs (AMD EPYC), summing to 31 s.", "Together these used 12 vCPU-minutes."]}}